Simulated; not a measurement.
{"formula": "Ti8IrAl2", "space_group": "Immm", "property": "magnetic ground state among collinear orders", "method": {"name": "r²SCAN", "program": "dft", "known_error": "On metals with no moment on V to Ni or in an f shell in our tests, it told rightly whether a magnet has a net moment or is an antiferromagnet in 4 of 7, gave moments to 7 of 18 that have no magnetic order, and made weak magnets' moments several times too large. Its competing phases and elements may have used any of our builds. Put on one zero, their energies agreed within 0.13 meV per atom in nine of ten, but about one magnetic run in fifty ended in another state."}, "notes": ["The moments are spins alone, and a site's is that within a sphere whose radius is about 0.4 of its atom's shortest bond.", "A label such as Ti1 counts that element's sites, in the structure's order.", "The values with spin–orbit coupling rest on a further run, with no atom moved and the spins started along c. All the others leave it out.", "r²SCAN can give a metal moments that are too large, or that the real one lacks, and can choose the wrong order."], "caution": "Some of these results are doubtful; see the notes after them.", "values": {"magnetic_order": "antiferromagnetic", "kind_of_order_is_decided_in_this_method": true, "net_moment_μB_per_formula_unit": 0.0, "site_moments_μB": {"Ti1": [0.27, -0.27], "Ti2": [0.91, -0.91], "Ti3": [0.19, -0.19], "Ir": [0.05, -0.05]}, "with_spin_orbit": {"sizes_of_spin_moments_μB": {"Ti": {"from": 0.19, "to": 0.92}}}, "without_it_on_the_same_k_points": {"sizes_of_spin_moments_μB": {"Ti": {"from": 0.19, "to": 0.91}}}, "list_of_orders": [{"order": "the ground state's order (spins opposed in 1/3 of the Ti2–Ti3 pairs at 2.85 Å, all of the Ti1–Ti2 pairs at 2.85 Å, all of the Ti2–Ti2 pairs at 4.30 Å and none at 4.49 Å)", "energy_meV_per_magnetic_atom": -29}, {"order": "spins opposed in all of the Ti2–Ti2 pairs at 4.30 Å and none at 4.49 Å (0.8 μB on only 1/4 of the Ti)", "energy_meV_per_magnetic_atom": -11.2}, {"order": "spins opposed in 1/3 of the Ti2–Ti3 pairs at 2.85 Å, half of the Ti1–Ti2 pairs at 2.85 Å, half of the Ti2–Ti2 pairs at 4.30 Å and none at 4.49 Å (0.2 to 0.5 μB on only 3/4 of the Ti)", "energy_meV_per_magnetic_atom": -3.8}, {"order": "spins opposed in all of the Ti1–Ti2 pairs at 2.85 Å, none of the Ti2–Ti2 pairs at 4.30 Å and none at 4.49 Å (0.3 μB on only half of the Ti)", "energy_meV_per_magnetic_atom": 0}]}, "structure": {"cell": {"a": 4.516, "b": 6.167, "c": 13.308}, "sites": [["Ti", "4g", 0, 0.2691, 0], ["Ti", "4i", 0, 0, 0.1737], ["Ti", "8l", 0, 0.2306, 0.3614], ["Ir", "2b", 0, 0.5, 0.5], ["Al", "4j", 0.5, 0, 0.3121]], "relaxed_in": "r²SCAN", "starting_structure": "a calculated one from the Alexandria database"}, "ground_state": {"method": "r²SCAN", "program": "dft", "energy_above_hull_meV_per_atom": 77}, "notes_on_the_results": {"notes": ["By their coarse meshes of k-points, the list's energies can be several meV off.", "Spins are opposed in all of the Ti2–Ti2 pairs at 4.33 Å and in none at 4.52 Å. The spins form alternating (010) layers, 3.1 Å apart.", "This is the lowest state found from 18 collinear starts. The list's distances and energies, per magnetic atom, are from rougher runs with fewer k-points, on the structure relaxed from parallel spins. With the two compared states relaxed and with the full k-points, this state lies 36 meV per magnetic atom below parallel spins. The list leaves out further states, from −2.9 up. The atoms that count as magnetic here are 1/4 of the Ti."]}}